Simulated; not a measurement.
{"formula": "Ta3TeI4Cl3", "space_group": "P3m1", "property": "Bader charges", "method": {"name": "r²SCAN+rVV10, with Bader's analysis of the density", "program": "our DFT code", "known_error": "In our tests on over 100 crystals, our DFT code's and VASP's mean charges of an element differed by 0.01 e in the median, and by about 0.3 e at most, in perchlorates, where our DFT code's match a calculation with all the electrons."}, "notes": ["A Bader charge is not an oxidation state: in a salt it's usually smaller, and in an alloy it also counts how the atoms share the space.", "Our own script averages the atoms' charges, and gives any maximum of the density on a bond between two like atoms of a non-metal or metalloid to those atoms.", "The values leave out spin–orbit coupling."], "caution": "The crystal's structure or ground state is in some doubt; see the notes after the results.", "values": {"mean_charges_e": {"Ta": 1.43, "Te": -0.46, "I": -0.49, "Cl": -0.63}, "mean_basin_volumes_Å3": {"Ta": 14.9, "Te": 34.7, "I": 39.1, "Cl": 28.2}}, "structure": {"cell": {"a": 7.432, "c": 6.725}, "sites": [["Ta", "3d", 0.1295, 0.8705, 0], ["Te", "1a", 0, 0, 0.3165], ["I", "1b", "1/3", "2/3", 0.7656], ["I", "3d", 0.5026, 0.4974, 0.225], ["Cl", "3d", 0.8432, 0.1568, 0.7695]], "relaxed_in": "r²SCAN+rVV10", "starting_structure": "a calculated one, made by putting other elements into a structure from the Materials Project or the Crystallography Open Database and relaxing it with the learned potential PET-OMat"}, "ground_state": {"method": "r²SCAN+rVV10", "program": "our DFT code", "energy_above_hull_meV_per_atom": 6, "magnetic_order": "none"}, "notes_on_the_results": {"notes": ["The remaining notes are on the crystal's structure and ground state.", "At its size, the gap in r²SCAN+rVV10 is typically 20 to 40% too narrow, by our tests, and can be under half the real one."]}, "run_times": {"this_property": ["Our DFT code, r²SCAN+rVV10 single point with Bader charges (11 atoms, 150 k-points): 73 s on 4 vCPUs (Intel Xeon)."]}}